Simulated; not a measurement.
{"material": "P6/mmm YbSi₂(10-11) on Pm-3m LuMg(100)", "family": "joints between two conductors", "design": {"substrate": "LuMg", "film": "YbSi2", "fit": 1}, "method": "One abrupt interface between two stoichiometric slabs in vacuum, at 0 K, with the film strained to the substrate. Indices are on the axes of each space group's standard setting. Each crystal was relaxed beforehand in r²SCAN+rVV10 in VASP. The learned potential PET-MAD ranked its faces and endings, and with D3 chose the arrangement, and but for magnetic metals and some other magnets set the film's thinning and inner displacements and each slab's far face, which DFT holds as they are. r²SCAN+rVV10 in our DFT code (PAW, 480 eV, dipole correction) relaxed up to 6 Å on each side of the interface, and the same atoms of each slab alone, for up to three pairs of endings. The values are those of the pair with the highest work of separation less the cost of its two cuts, which is the potential's less what the bare slabs gain in DFT.", "check_against_measurements": {"summary": "The works were compared with published values for 30 pairs. The 6 pairs of solid elements, whose values rest on estimated surface energies, were 0.27 J/m² off (root mean square), but the 24 of a metal on a carbide, nitride or boride, mostly measured as liquid drops and then raised by 28% (the median by which the solid metals' calculated surface energies exceed their liquids' measured surface tensions), were 1.3 J/m² too high on average, and their differences hardly beat predicting none (1.15 against 1.26 J/m²). The work functions of 41 faces, nearly all of elements, were 0.31 eV off, and 0.11 eV too low on average. Works between other compounds, and the distance, are unchecked. About a fifth of the library was added after this comparison: most of its magnets, ordered alloys and semimetals, every crystal of over 24 atoms, and those with Pr, Nd or a noble gas.", "properties": {"work of separation": {"bar": "missed, with an error in a change of 1.18 J/m², against a bar of 0.45 and 1.44 for predicting no change", "least_change_taken_as_resolved": "1.45 J/m²"}, "contact potential": {"bar": "missed, with an error in a change of 0.41 eV, against a bar of 0.30 and 0.82 for predicting no change", "least_change_taken_as_resolved": "0.45 eV"}}}, "warnings": ["The 4f electrons of Lu are held in the core, as for a trivalent atom, by pslibrary's PAW files with an added f projector that was set by agreement with VASP.", "Nothing tests how far the two crystals would react in time, or whether this interface could be grown. Other faces, endings or oxygen contents can give very different values."], "caution": "Some of these results are doubtful; see the notes after them.", "substrate": {"formula": "LuMg", "space_group": "Pm-3m", "lattice_lengths_A": [3.71, 3.71, 3.71], "face": "(100)", "cells_in_the_ending": 1, "outer_planes_before_relaxing": "Lu, Mg at 1.9 Å", "on_the_relaxed_bare_face": "each element's outermost atom lies at a depth of 0.0 Å for Lu and 1.8 Å for Mg", "bare_work_function_eV": 3.24}, "film": {"formula": "YbSi2", "space_group": "P6/mmm", "lattice_lengths_A": [3.996, 3.996, 4.191], "face": "(10-11)", "cells_in_the_ending": 1, "outer_planes_before_relaxing": "Si, Yb at 0.4 Å, Si at 0.9 Å, Si at 2.7 Å", "on_the_relaxed_bare_face": "each element's outermost atom lies at a depth of 0.0 Å for Si and 0.6 Å for Yb", "note": "The lattice lengths are the unstrained crystal's, and the bare levels the strained film's.", "bare_work_function_eV": 4.08}, "fit": "5 cells of YbSi₂(10-11) on 8 of LuMg(100), with [01-1-1] along [012], in 110.1 Å² and 139 atoms; the film is strained by +2.7% and −1.3% in the plane and −0.1% along its normal", "values": {"work_of_separation_J_per_m2": 2.43, "shortest_distance_across_A": 2.73, "contact_potential_eV": 0.84}, "standard_errors": {}, "definitions": {"work_of_separation_J_per_m2": "The energy to part the interface into two relaxed slabs, with the film still strained.", "shortest_distance_across_A": "The shortest distance between an atom of the substrate and one of the film.", "contact_potential_eV": "The film's work function less the substrate's, on the bare faces that join."}, "search": ["the learned potential PET-MAD, with D3's dispersion, relaxed 32 placings of 2 pairs of endings, and has a work of separation of 2.41 J/m² for this one", "LuMg ends, before relaxing and in one cell of its face, in Lu, Mg at 1.9 Å", "YbSi₂ ends, before relaxing and in one cell of its face, in Si, Yb at 0.4 Å, Si at 0.9 Å, Si at 2.7 Å", "the potential has no spin, and was given Ca in place of Yb"], "other_endings": ["in the same DFT with LuMg ending in Mg, Lu at 1.9 Å, which ranks 1.01 J/m² behind: contact potential +0.53 eV and work of separation 1.41 J/m², with a bare work function of 3.55 eV for LuMg and Si–Mg nearest across (its joined cell's furthest atom, of Si, moved 1.24 Å; less sure, for a rearranged joined cell and the start of a reaction or of mixing)"], "bonding": "shortest distance across 2.73 Å (Si–Lu, the film's atom first); contacts within 1.17 times their covalent radii and 0.7 Å of both atoms' shortest: Si–Lu 20.0 per nm² at 2.73–3.42 Å, Si–Mg 0.9 per nm² at 2.79 Å, Yb–Lu 4.5 per nm² at 3.33–3.47 Å", "structure": {"cell_A": [[3.71, 7.419, 0.0], [-11.129, 7.419, 0.0], [0.0, 0.0, 40.32]], "symbols": "Mg Lu Mg Lu Mg Lu Mg Lu Mg Lu Mg Lu Mg Lu Mg Lu Mg Lu Mg Lu Mg Lu Mg Lu Mg Lu Mg Lu Mg Lu Mg Lu Mg Lu Mg Lu Mg Lu Mg Lu Mg Lu Mg Lu Mg Lu Mg Lu Mg Lu Mg Lu Mg Lu Mg Lu Mg Lu Mg Lu Mg Lu Mg Lu Si Yb Si Si Yb Si Si Yb Si Si Yb Si Si Yb Si Si Yb Si Si Yb Si Si Yb Si Si Yb Si Si Yb Si Si Yb Si Si Yb Si Si Yb Si Si Yb Si Si Yb Si Si Yb Si Si Yb Si Si Yb Si Si Yb Si Si Yb Si Si Yb Si Si Yb Si Si Yb Si Si Yb Si Si Yb Si", "substrate_atoms": 64, "positions_from_the_learned_potential_A": [[-5.56, 9.27, 6.7], [-7.42, 7.42, 8.6], [-5.56, 9.27, 10.45], [-7.42, 7.42, 12.26], [-5.56, 9.27, 14.12], [-7.45, 7.43, 15.94], [-5.53, 9.26, 17.72], [-7.48, 7.38, 19.54], [-5.56, 12.98, 6.7], [-7.42, 11.13, 8.6], [-5.56, 12.98, 10.45], [-7.42, 11.13, 12.26], [-5.56, 12.98, 14.12], [-7.46, 11.12, 15.94], [-5.59, 12.94, 17.67], [-7.46, 11.05, 19.55], [-1.85, 5.56, 6.7], [-3.71, 3.71, 8.6], [-1.85, 5.56, 10.45], [-3.71, 3.71, 12.26], [-1.85, 5.56, 14.12], [-3.7, 3.73, 15.96], [-1.71, 5.71, 18.0], [-3.69, 3.77, 19.42], [-1.85, 9.27, 6.7], [-3.71, 7.42, 8.6], [-1.85, 9.27, 10.45], [-3.71, 7.42, 12.26], [-1.85, 9.27, 14.12], [-3.67, 7.41, 15.96], [-1.87, 9.18, 17.8], [-3.92, 7.48, 19.87], [-5.56, 5.56, 6.7], [-3.71, 11.13, 8.6], [-5.56, 5.56, 10.45], [-3.71, 11.13, 12.26], [-5.56, 5.56, 14.12], [-3.67, 11.12, 15.92], [-5.54, 5.67, 17.7], [-3.63, 11.23, 19.37], [-9.27, 9.27, 6.7], [-7.42, 14.84, 8.6], [-9.27, 9.27, 10.45], [0.0, 0.0, 12.26], [-9.27, 9.27, 14.12], [-7.43, 14.81, 15.92], [-9.36, 9.28, 17.78], [-7.39, 14.69, 19.5], [1.86, 5.56, 6.7], [0.0, 3.71, 8.6], [1.86, 5.56, 10.45], [-0.0, 3.71, 12.26], [1.85, 5.56, 14.12], [-0.04, 3.73, 15.95], [1.72, 5.52, 17.84], [-0.12, 3.41, 19.93], [-1.85, 1.85, 6.7], [0.0, 7.42, 8.6], [-1.85, 1.85, 10.45], [-0.0, 7.42, 12.26], [-1.85, 1.85, 14.12], [0.01, 7.44, 15.95], [-1.79, 1.84, 17.7], [0.16, 7.78, 19.8], [-4.92, 3.5, 33.62], [-2.29, 2.03, 33.02], [-3.33, 4.94, 32.66], [-0.08, 7.78, 30.82], [-4.85, 3.36, 30.36], [-2.22, 1.84, 29.94], [-2.65, 3.27, 28.14], [-0.0, 7.69, 27.69], [-4.78, 3.22, 27.24], [2.17, 7.65, 25.52], [-2.6, 3.1, 24.97], [0.03, 7.63, 24.53], [-0.48, 8.97, 22.46], [2.26, 7.63, 22.57], [-2.42, 2.99, 21.77], [-4.92, 9.44, 33.62], [-2.29, 7.96, 33.02], [-3.33, 10.88, 32.66], [-3.79, 6.3, 30.82], [-4.85, 9.29, 30.36], [-2.22, 7.78, 29.94], [-2.65, 9.2, 28.14], [-3.71, 6.21, 27.69], [-4.78, 9.16, 27.24], [-1.5, 6.12, 25.46], [-2.56, 9.08, 25.0], [-3.64, 6.08, 24.6], [-3.92, 7.52, 22.76], [-1.4, 5.91, 22.32], [-2.03, 9.47, 20.68], [-8.63, 7.95, 33.62], [-6.0, 6.48, 33.02], [-7.04, 9.4, 32.66], [-3.79, 12.23, 30.82], [-8.56, 7.81, 30.36], [-5.92, 6.29, 29.94], [-6.36, 7.72, 28.14], [-3.71, 12.15, 27.69], [-8.48, 7.67, 27.24], [-5.26, 4.63, 25.46], [-6.27, 7.59, 24.99], [-3.67, 12.06, 24.45], [-7.95, 6.12, 22.59], [-5.13, 4.58, 22.39], [-6.11, 7.51, 21.92], [2.5, 6.47, 33.62], [-6.0, 12.42, 33.02], [-10.75, 7.91, 32.66], [-7.5, 10.75, 30.82], [2.57, 6.32, 30.36], [-5.92, 12.23, 29.94], [-6.36, 13.65, 28.14], [-7.42, 10.66, 27.69], [2.64, 6.19, 27.24], [-5.24, 10.6, 25.46], [-6.31, 13.52, 24.91], [-7.36, 10.66, 24.47], [-7.54, 12.42, 22.03], [-5.14, 10.32, 22.38], [-5.56, 12.87, 20.66], [-1.21, 4.99, 33.62], [1.42, 3.51, 33.02], [0.38, 6.43, 32.66], [-0.08, 1.84, 30.82], [-1.14, 4.84, 30.36], [1.49, 3.32, 29.94], [1.06, 4.75, 28.14], [-0.0, 1.76, 27.69], [-1.07, 4.7, 27.24], [-8.86, 9.15, 25.49], [1.17, 4.65, 25.0], [0.11, 1.66, 24.62], [-0.32, 3.11, 22.8], [-8.82, 9.08, 22.35], [1.68, 5.52, 20.58]], "relaxed_positions_A": [[-5.56, 9.27, 6.7], [-7.42, 7.42, 8.6], [-5.56, 9.27, 10.45], [-7.42, 7.42, 12.26], [-5.56, 9.27, 14.12], [-7.46, 7.45, 15.95], [-5.52, 9.29, 17.76], [-7.47, 7.44, 19.54], [-5.56, 12.98, 6.7], [-7.42, 11.13, 8.6], [-5.56, 12.98, 10.45], [-7.42, 11.13, 12.26], [-5.56, 12.98, 14.12], [-7.45, 11.13, 15.98], [-5.61, 12.95, 17.72], [-7.45, 11.05, 19.67], [-1.85, 5.56, 6.7], [-3.71, 3.71, 8.6], [-1.85, 5.56, 10.45], [-3.71, 3.71, 12.26], [-1.85, 5.56, 14.12], [-3.7, 3.73, 15.96], [-1.71, 5.72, 17.98], [-3.72, 3.84, 19.44], [-1.85, 9.27, 6.7], [-3.71, 7.42, 8.6], [-1.85, 9.27, 10.45], [-3.71, 7.42, 12.26], [-1.85, 9.27, 14.12], [-3.67, 7.41, 15.94], [-1.89, 9.23, 17.84], [-3.9, 7.44, 19.89], [-5.56, 5.56, 6.7], [-3.71, 11.13, 8.6], [-5.56, 5.56, 10.45], [-3.71, 11.13, 12.26], [-5.56, 5.56, 14.12], [-3.66, 11.14, 15.93], [-5.55, 5.69, 17.7], [-3.65, 11.32, 19.49], [-9.27, 9.27, 6.7], [-7.42, 14.84, 8.6], [-9.27, 9.27, 10.45], [0.0, 0.0, 12.26], [-9.27, 9.27, 14.12], [-7.43, 14.81, 15.94], [-9.36, 9.32, 17.79], [-7.39, 14.76, 19.57], [1.86, 5.56, 6.7], [0.0, 3.71, 8.6], [1.86, 5.56, 10.45], [0.0, 3.71, 12.26], [1.85, 5.56, 14.12], [-0.04, 3.74, 15.94], [1.73, 5.52, 17.9], [-0.11, 3.45, 19.95], [-1.85, 1.85, 6.7], [0.0, 7.42, 8.6], [-1.85, 1.85, 10.45], [0.0, 7.42, 12.26], [-1.85, 1.85, 14.12], [0.02, 7.45, 15.94], [-1.81, 1.86, 17.72], [0.12, 7.8, 19.89], [-4.86, 3.33, 33.42], [-2.23, 1.85, 32.81], [-3.27, 4.77, 32.45], [-0.02, 7.6, 30.61], [-4.79, 3.18, 30.16], [-2.15, 1.66, 29.73], [-2.59, 3.09, 27.93], [0.06, 7.52, 27.49], [-4.71, 3.04, 27.04], [2.18, 7.57, 25.42], [-2.57, 3.04, 24.89], [0.06, 7.52, 24.44], [-0.51, 8.97, 22.57], [2.22, 7.65, 22.55], [-2.46, 2.98, 21.79], [-4.86, 9.26, 33.42], [-2.23, 7.79, 32.81], [-3.27, 10.7, 32.45], [-3.73, 6.12, 30.61], [-4.79, 9.11, 30.16], [-2.15, 7.6, 29.73], [-2.59, 9.03, 27.93], [-3.65, 6.03, 27.49], [-4.71, 8.98, 27.04], [-1.49, 6.05, 25.36], [-2.55, 8.99, 24.92], [-3.62, 5.98, 24.48], [-3.92, 7.52, 22.74], [-1.42, 5.86, 22.33], [-2.08, 9.51, 20.8], [-8.57, 7.78, 33.42], [-5.94, 6.3, 32.81], [-6.98, 9.22, 32.45], [-3.73, 12.06, 30.61], [-8.5, 7.63, 30.16], [-5.86, 6.12, 29.73], [-6.3, 7.54, 27.93], [-3.65, 11.97, 27.49], [-8.42, 7.5, 27.04], [-5.24, 4.56, 25.37], [-6.26, 7.5, 24.9], [-3.63, 11.88, 24.36], [-7.84, 6.06, 22.65], [-5.11, 4.58, 22.38], [-6.12, 7.54, 21.92], [2.56, 6.29, 33.42], [-5.94, 12.24, 32.81], [-10.69, 7.74, 32.45], [-7.44, 10.57, 30.61], [2.63, 6.15, 30.16], [-5.86, 12.05, 29.73], [-6.3, 13.48, 27.93], [-7.36, 10.49, 27.49], [2.71, 6.01, 27.04], [-5.26, 10.51, 25.34], [-6.27, 13.44, 24.86], [-7.38, 10.61, 24.29], [-7.61, 12.34, 22.22], [-5.14, 10.29, 22.35], [-5.61, 12.95, 20.83], [-1.15, 4.81, 33.42], [1.48, 3.34, 32.81], [0.44, 6.25, 32.45], [-0.02, 1.67, 30.61], [-1.08, 4.66, 30.16], [1.56, 3.15, 29.73], [1.12, 4.57, 27.93], [0.06, 1.58, 27.49], [-1.0, 4.53, 27.04], [-8.84, 9.09, 25.37], [1.16, 4.56, 24.92], [0.14, 1.54, 24.5], [-0.31, 3.07, 22.77], [-8.87, 8.91, 22.35], [1.68, 5.56, 20.68]], "largest_force_eV_per_A": 0.053}, "notes_on_the_results": {"known_limit": "Where our DFT code holds a lanthanide's 4f shell in the core, it uses pslibrary's PAW files with an added f projector. That projector was set by agreement with VASP, so a repeat in VASP isn't wholly independent. ", "warnings": ["The joined cell has rearranged, moving an atom of Si in YbSi₂ by 1.7 Å, and another search could end elsewhere.", "The crystals have begun to react or mix, and the values include that. These atoms have lost at least half of their shortest bonds to their own crystal, and are bonded to the other: 1 Si of YbSi₂ (from Si to Lu) and 1 Si of YbSi₂ (from Si to Mg)."]}, "run_times": ["structure search with the learned potential PET-MAD and D3 (139 atoms): 286 s on 16 vCPUs (AMD EPYC).", "r²SCAN+rVV10 relaxation of a slab in our DFT code, 5 runs (64 to 139 atoms): 99 to 4,811 s each on 16 vCPUs (AMD EPYC, Intel Xeon).", "r²SCAN+rVV10 single point of a slab in our DFT code, 2 runs (139 atoms): 550 to 3,109 s each on 60 vCPUs (AMD EPYC, Intel Xeon).", "r²SCAN+rVV10 single point of a slab in our DFT code, 3 runs (64 to 75 atoms): 168 to 656 s each on 16 vCPUs (AMD EPYC, Intel Xeon).", "r²SCAN+rVV10 single point of a slab in our DFT code, with no result as it stopped with an error, 4 runs: 5 to 6 s each on 16 vCPUs (Intel Xeon)."]}